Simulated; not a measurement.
{"series": "Loss of Cl from TiClZ3 as a radical, in the gas", "what_changes": "the ligand Z, which stays", "about": "These values are gathered from the members' own records, and the series may have further members that aren't given here. A pair of members is compared in the methods that have both. The methods disagree on it if two put it in opposite orders, each by more than any stated margin, and it's otherwise too close to tell if one is within that margin. Signs are counted likewise. A percentage is null where the mean size is within the margin. Agreement between methods doesn't show that they're right.", "quantities": [{"quantity": "the reaction's enthalpy at 298 K, in kJ/mol", "methods_and_checks": ["Single points, in Gaussian bases, on PBE0-D3(BJ) structures, with shared vibrational and spin–orbit terms. CCSD(T) is in a triple-zeta basis, with MP2's correction to quadruple zeta. A member may never have been made. The check that follows covers only the members that are marked as within it. On 30 measured transition metals' bond enthalpies (nearly all to F, Cl or methyl, and none of them to Zr or Hf), ωB97M-V is off by a mean of 18 kJ/mol (4.8%), and passes the marks that were set beforehand."], "members": [{"member": "TiF3Cl (Z = F)", "note": "It's within the check.", "ωB97M-V": 380.6, "PBE0-D3(BJ)": 391.6, "r²SCAN-D4": 427.0, "ωB97M(2)": 392.9, "CCSD(T)": 387.9}, {"member": "TiCl4 (Z = Cl)", "note": "It's within the check. ωB97M-V is 6% from this reaction's measured enthalpy, which is 376 kJ/mol by the data of Hildenbrand, J. Phys. Chem. A 113, 1472 (2009), abstract; McBride, Zehe and Gordon, NASA/TP-2002-211556, Table B1. Either may be at fault.", "ωB97M-V": 351.7, "PBE0-D3(BJ)": 369.1, "r²SCAN-D4": 404.5, "ωB97M(2)": 377.9, "CCSD(T)": 374.2}, {"member": "TiCl(NH2)3 (Z = NH2, amido)", "note": "It's within the check.", "ωB97M-V": 428.4, "PBE0-D3(BJ)": 436.5, "r²SCAN-D4": 461.9, "ωB97M(2)": 443.4, "CCSD(T)": 443.4}, {"member": "TiCl(NMe2)3 (Z = NMe2, dimethylamido)", "note": "It's within the check.", "ωB97M-V": 466.8, "PBE0-D3(BJ)": 472.7, "r²SCAN-D4": 496.4, "ωB97M(2)": 489.7, "CCSD(T)": 487.9}, {"member": "TiCl(OH)3 (Z = OH, hydroxo)", "note": "It's within the check.", "ωB97M-V": 396.1, "PBE0-D3(BJ)": 407.0, "r²SCAN-D4": 437.1, "ωB97M(2)": 407.8, "CCSD(T)": 405.3}, {"member": "TiCl(OMe)3 (Z = OMe, methoxo)", "note": "It's within the check.", "ωB97M-V": 406.3, "PBE0-D3(BJ)": 415.8, "r²SCAN-D4": 444.8, "ωB97M(2)": 421.1, "CCSD(T)": 416.9}, {"member": "TiCl(OiPr)3 (Z = OiPr, isopropoxo)", "note": "It's within the check.", "ωB97M-V": 415.3, "PBE0-D3(BJ)": 424.0, "r²SCAN-D4": 451.5, "ωB97M(2)": 430.0}], "agreement": {"margin": 4.0, "all methods": {"on_each_member's_sign": {"agree": 7, "disagree": 0}, "on_each_pair's_order": {"agree": 21, "disagree": 0}}, "PBE0-D3(BJ) against ωB97M-V": {"on_each_member's_sign": {"agree": 7, "disagree": 0}, "on_each_pair's_order": {"agree": 21, "disagree": 0}, "mean_difference": 10.2, "mean_absolute_difference_as_percent_of_the_mean_size": 2.5, "mean_absolute_difference_in_changes_between_members_as_percent_of_their_mean_size": 9.2}, "r²SCAN-D4 against ωB97M-V": {"on_each_member's_sign": {"agree": 7, "disagree": 0}, "on_each_pair's_order": {"agree": 21, "disagree": 0}, "mean_difference": 39.7, "mean_absolute_difference_as_percent_of_the_mean_size": 9.8, "mean_absolute_difference_in_changes_between_members_as_percent_of_their_mean_size": 21.8}, "ωB97M(2) against ωB97M-V": {"on_each_member's_sign": {"agree": 7, "disagree": 0}, "on_each_pair's_order": {"agree": 21, "disagree": 0}, "mean_difference": 16.8, "mean_absolute_difference_as_percent_of_the_mean_size": 4.1, "mean_absolute_difference_in_changes_between_members_as_percent_of_their_mean_size": 14.1}, "CCSD(T) against ωB97M-V": {"on_each_member's_sign": {"agree": 6, "disagree": 0}, "on_each_pair's_order": {"agree": 15, "disagree": 0}, "mean_difference": 14.3, "mean_absolute_difference_as_percent_of_the_mean_size": 3.5, "mean_absolute_difference_in_changes_between_members_as_percent_of_their_mean_size": 15.9}}}, {"quantity": "the length of the bond that breaks, in Å", "methods_and_checks": ["Relaxed in PBE0-D3(BJ), in the DFT code. On 33 measured gas-phase bond lengths, PBE0-D3(BJ) is off by a mean of 0.009 Å (0.5%), and passes the marks that were set beforehand."], "members": [{"member": "TiF3Cl (Z = F)", "PBE0-D3(BJ)": 2.178}, {"member": "TiCl4 (Z = Cl)", "PBE0-D3(BJ)": 2.163}, {"member": "TiCl(NH2)3 (Z = NH2, amido)", "PBE0-D3(BJ)": 2.238}, {"member": "TiCl(NMe2)3 (Z = NMe2, dimethylamido)", "PBE0-D3(BJ)": 2.274}, {"member": "TiCl(OH)3 (Z = OH, hydroxo)", "PBE0-D3(BJ)": 2.223}, {"member": "TiCl(OMe)3 (Z = OMe, methoxo)", "PBE0-D3(BJ)": 2.241}, {"member": "TiCl(OiPr)3 (Z = OiPr, isopropoxo)", "PBE0-D3(BJ)": 2.245}]}]}